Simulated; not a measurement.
{"formula": "Y3RhGe2", "space_group": "Pnma", "property": "magnetic ground state among collinear orders", "method": {"name": "r²SCAN", "program": "dft", "known_error": "On metals with no moment on V to Ni or in an f shell in our tests, it told rightly whether a magnet has a net moment or is an antiferromagnet in 4 of 7, gave moments to 7 of 18 that have no magnetic order, and made weak magnets' moments several times too large. Its competing phases and elements may have used any of our builds. Put on one zero, their energies agreed within 0.13 meV per atom in nine of ten, but about one magnetic run in fifty ended in another state."}, "notes": ["The moments are spins alone, and a site's is that within a sphere whose radius is about 0.4 of its atom's shortest bond.", "A label such as Y1 counts that element's sites, in the structure's order.", "The polarisation is averaged over about 0.1 eV."], "caution": "Some of these results are doubtful; see the notes after them.", "structure": {"cell": {"a": 11.679, "b": 4.194, "c": 11.298}, "sites": [["Y", "4c", 0.0546, 0.25, 0.1296], ["Y", "4c", 0.2243, 0.25, 0.8002], ["Y", "4c", 0.3799, 0.25, 0.054], ["Rh", "4c", 0.1304, 0.25, 0.371], ["Ge", "4c", 0.3113, 0.25, 0.5007], ["Ge", "4c", 0.4912, 0.25, 0.8109]], "relaxed_in": "r²SCAN", "starting_structure": "a calculated one from the Alexandria database"}, "values": {"magnetic_order": "ferromagnetic", "kind_of_order_is_decided_in_this_method": false, "net_moment_μB_per_formula_unit": 0.37, "magnetisation_T": 0.031, "site_moments_μB": {"Y1": 0.03, "Y2": 0.04, "Y3": 0.05}, "spin_polarisation_at_fermi_level_percent": 47, "list_of_orders": [{"order": "parallel spins", "energy_meV_per_magnetic_atom": 0}, {"order": "no moments", "energy_meV_per_magnetic_atom": 6.3}]}, "ground_state": {"method": "r²SCAN", "program": "dft", "energy_above_hull_meV_per_atom": 11}, "notes_on_the_results": {"notes": ["By their coarse meshes of k-points, the list's energies can be several meV off.", "The magnetic order is undecided, since a rougher run with opposed spins, which are slight within the atomic spheres, ended near or below parallel spins and wasn't followed up. The values are for the lowest of the other states. DFT often gives a metal weak moments that the real one lacks, so this one's may not be real.", "No state is clearly lower than this one, of those found from 11 collinear starts. The list's distances and energies, per Y, are from rougher runs with fewer k-points, on the structure relaxed from parallel spins. With the two compared states relaxed and with the full k-points, the best other state lies 5.0 meV per Y higher. One rougher run, whose opposed spins are slight within the atomic spheres, ended 2.7 meV per Y above parallel spins, and isn't counted among the other states. So parallel spins may lead by less or not at all."]}}